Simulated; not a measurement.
{"formula": "Zr4Nb2Au3C3", "space_group": "C2/c", "property": "Bader charges", "method": {"name": "r²SCAN, with Bader's analysis of the density", "program": "our DFT code", "known_error": "In our tests on over 100 crystals, our DFT code's and VASP's mean charges of an element differed by 0.01 e in the median, and by about 0.3 e at most, in perchlorates, where our DFT code's match a calculation with all the electrons."}, "notes": ["A Bader charge is not an oxidation state: in a salt it's usually smaller, and in an alloy it also counts how the atoms share the space.", "Our own script averages the atoms' charges, and gives any maximum of the density on a bond between two like atoms of a non-metal or metalloid to those atoms.", "Electrons between the atoms, as in an electride, count as an atom's unless the density has a maximum there.", "The values leave out spin–orbit coupling."], "values": {"mean_charges_e": {"Zr": 1.77, "Nb": 1.42, "Au": -1.25, "C": -2.05}, "mean_basin_volumes_Å3": {"Zr": 13.2, "Nb": 13.5, "Au": 25.1, "C": 13.4}}, "structure": {"cell": {"a": 9.858, "b": 5.694, "c": 14.317, "beta": 103.31}, "sites": [["Zr", "8f", 0.1155, 0.0783, 0.0962], ["Zr", "8f", 0.2154, 0.0862, 0.4038], ["Nb", "8f", 0.06, 0.4138, 0.9224], ["Au", "4e", 0, 0.8793, 0.25], ["Au", "8f", 0.1479, 0.4348, 0.2488], ["C", "4c", 0.25, 0.25, 0], ["C", "8f", 0.0819, 0.2544, 0.5]], "relaxed_in": "r²SCAN", "starting_structure": "a calculated one from the Open Quantum Materials Database"}, "ground_state": {"method": "r²SCAN", "program": "our DFT code", "energy_above_hull_meV_per_atom": 62, "magnetic_order": "none"}, "run_times": {"this_property": ["Our DFT code, r²SCAN single point with Bader charges (24 atoms, 243 k-points): 51 s on 16 vCPUs (Intel Xeon)."]}}